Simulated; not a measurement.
{"formula": "In5Br3Cl2", "space_group": "C2/m", "property": "spin–orbit splittings at the band edges", "method": {"name": "r²SCAN with spin–orbit coupling", "program": "dft", "known_error": "In our tests on 11 semiconductors with no atom heavier than tellurium, r²SCAN's split-off energies were typically 5% under the measured ones (in Carrier and Wei, arXiv:cond-mat/0403409), while its gaps are usually too narrow, and its spin splittings have had only one test against measurement (Sakano et al., arXiv:1205.3005)."}, "notes": ["The bands, and so the gap, were made self-consistent with spin–orbit coupling, with no atom moved.", "The crystal has an inversion, which with time reversal keeps every level twofold, so no band's spins are split.", "Coordinates of k are in the reciprocal axes of the conventional cell.", "The remaining notes are on the crystal's structure and ground state.", "The gap of a halide in r²SCAN+rVV10 is typically 25 to 35% too narrow, by our tests."], "caution": "The crystal's structure or ground state is in some doubt; see the notes after the results.", "values": {"r²SCAN_gap_without_the_coupling_eV": 1.24, "r²SCAN_gap_with_the_coupling_eV": 1.2, "valence_top_at": "zone-boundary point k = (0.5, 0.5, −0.5)", "conduction_bottom_at": "zone-boundary point k = (1, 0, −0.5)", "valence_spin_splitting_meV": 0, "valence_spin_splitting_coefficient_α_eV_Å": 0, "conduction_spin_splitting_meV": 0, "conduction_spin_splitting_coefficient_α_eV_Å": 0}, "structure": {"cell": {"a": 16.343, "b": 5.487, "c": 6.724, "beta": 105.99}, "sites": [["In", "2a", 0, 0, 0], ["In", "4i", 0.1997, 0, 0.8008], ["In", "4i", 0.4071, 0, 0.6264], ["Br", "2c", 0, 0, 0.5], ["Br", "4i", 0.2019, 0, 0.2979], ["Cl", "4i", 0.4026, 0, 0.0914]], "relaxed_in": "r²SCAN+rVV10", "starting_structure": "a calculated one from the Alexandria database"}, "ground_state": {"method": "r²SCAN+rVV10", "program": "dft", "energy_above_hull_meV_per_atom": 56, "magnetic_order": "none"}, "notes_on_the_results": {"notes": ["Without the coupling, neither edge is a threefold level that lies clear of the other bands, so no split-off energy is given.", "The remaining notes are on the crystal's structure and ground state.", "The crystal's relaxation moved far from the starting structure."]}, "run_times": {"this_property": ["r²SCAN single point, 2 runs (10 atoms): 9 s (36 k-points) and 21 s (147 k-points) on 4 vCPUs (Intel Xeon).", "r²SCAN single point with band energies (10 atoms, 36 k-points, bands at 86 k-points): 7 s on 16 vCPUs (Intel Xeon).", "r²SCAN single point with band energies (10 atoms, 36 k-points, bands at 40 k-points): 19 s on 4 vCPUs (Intel Xeon).", "r²SCAN+SOC single point with band energies (10 atoms, 36 k-points, with a search for the band edges over many further k-points): 11 s on 16 vCPUs (Intel Xeon).", "Together these used 8.1 vCPU-minutes."]}}